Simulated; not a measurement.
{"step": "AlCl4* → AlCl3* + Cl*", "face": "η₂-CuAl(001)", "about": "Part of a network of reactions for the thermal atomic layer deposition of CuAl on itself. The slab was cut from the crystal at rev-vdW-DF2's lattice (a = 12.064, b = 4.085, c = 6.914 Å), and is 11.3 Å thick, with its lowest 70% of atoms held and Al and Cu outermost. That cell is monoclinic, with β = 124.9°. In rev-vdW-DF2 it had the lowest surface energy of 43 endings of 6 low-index faces that aren't polar, each in its smallest cell, at chemical potentials midway between those of the film's equilibria with its two neighbouring solids. In rev-vdW-DF2's tests of this slab with Cl, CO and an adatom, a finer k-mesh than the energies' moved an energy of adsorption by up to 0.02 eV (1.6%), a wider cell (where the site was the same) by 0.01 eV (1.1%), and more held layers by 0.05 eV (3.6%), where the percentages are of those energies' mean size. The film is taken to be this form of the crystal, though it may grow in another, or be amorphous.", "method": "Plane-wave PAW DFT in our DFT code. rev-vdW-DF2 made the structures and vibrations, from starts that learned potentials proposed, and r²SCAN+rVV10, optB88-vdW and RPBE are single points on those structures. optB88-vdW is close kin to rev-vdW-DF2, so their agreement shows little, and RPBE has no dispersion, so it binds large fragments too weakly. A star marks what is adsorbed. Each fragment is alone in its cell on a clean face, where a film that grows is crowded and rough. Energies are electronic, with no zero-point energy unless they say so. The slab is Al60Cu55, with its lowest 80 atoms held, in a cell of 1.23 nm² by 27.5 Å, with a dipole correction. Its k-mesh is 2×2 shifted for structures and 3×3 shifted for energies, which are extrapolated from a Gaussian smearing of 0.2 eV. Each energy had a search for lower electronic states. rev-vdW-DF2's also tested for a magnet, and the other methods have spin only where it found one. Wavenumbers are with the slab held still, so by the reduced mass the stretch of a bond to one of its atoms is too low, by up to about half where that atom is much the lighter. Reactants and products are each at their lowest found, and apart, from runs that aren't among those timed here. For a metal complex that any cycle doses, a whole silane, H2, O2, O3 and N2O, that is only among the forms in which it lands from the gas. Atoms count as bonded within 1.22 times the sum of their covalent radii plus 0.1 Å, and hollows of different stacking aren't told apart.", "search": "The learned potential PET-MAD began 18 scans and 40 guesses with the bonds half made, and refined the lowest, which it also tried at 24 other places. Another learned potential climbed from 32 copies of the lowest tops. DFT tried 4 of the lowest paths, and a lower one may exist. Moves between sites and conformers are taken to be faster than the step. One calculator jumped between all these structures, which is the likely cause of any warning on its trajectory's energy.", "known_errors": ["Against 15 barriers of small molecules on Ru, Rh, Ir and NiAl, derived from measurements (three are those of functionals that match molecular beams, one of them RPBE), the mean absolute error was 0.41 eV (46% of the mean size) in rev-vdW-DF2, 0.50 (55%) in r²SCAN+rVV10, 0.35 (39%) in optB88-vdW and 0.16 (18%) in RPBE. On average rev-vdW-DF2 put the 7 from the gas 0.56 eV (77%) too low, the 5 splittings on the surface 0.29 eV (31%) too low and the 3 recombinations 0.28 eV (22%) too high. In rev-vdW-DF2, 29 differences between them of over 0.2 eV (0.87 on average) were 58% off, and 86% had the right sign. So rev-vdW-DF2 missed our pass mark (0.2 eV and 25%, with differences under 50% off and 85% right in sign). RPBE met it. Trends between faces are barely tested. No measured case had a halogen, a precursor or a large ligand, or was on Mo or a silicide.", "In all 26 whole reactions that were checked against tabulated enthalpies (of metal halides, carbonyls and RuO₄), all four methods put the way from the gaseous precursor to the film too far uphill, by a mean 1.6 to 1.9 eV a molecule (47% to 57% of the mean size). Their spread doesn't show this error, and how it's shared among the steps is unknown.", "A random 162 steps were searched again on PET-MAD alone, about three times as hard and from another seed. In rev-vdW-DF2 its top was over 0.1 eV lower (about 14% of a typical barrier) in 24, and that much higher in 11. Only 10 of the lower ones were converged saddles that lead to the products, and those were at most 0.5 eV lower.", "As a test of the program alone, VASP made r²SCAN+rVV10 single points on the same structures for 1099 steps of smaller fragments without spin. Its barriers differed from our DFT code's by a mean 0.004 eV (0.6% of their mean size), and by at most 0.03."], "outcome": "The top is a saddle that was converged on DFT's forces, with a negative curvature along its mode. DFT relaxations from its two sides gave the structures before and after it. Those could stop at 0.05 eV/Å, so either may be a shelf and no true minimum.", "top_above_the_reactants_eV": {"rev-vdW-DF2": 0.05, "r²SCAN+rVV10": 0.07, "optB88-vdW": 0.03, "RPBE": 0.01, "range": "0.06 eV, of values near zero (0.04 eV without RPBE)"}, "reaction_energy_eV": {"rev-vdW-DF2": -0.3, "r²SCAN+rVV10": -0.34, "optB88-vdW": -0.33, "RPBE": -0.59, "range": "0.29 eV, 74% of their mean size (0.04 eV without RPBE)", "signs": "agree"}, "rates": {"about": "By transition-state theory, at kT/h over the highest in free energy of the top and the two sides, with no tunnelling, diffusion or count of equivalent paths. Where two fragments meet, a constant is per site, and is to be multiplied by both coverages. The adsorbate's atoms vibrate harmonically on a rigid slab, with imaginary modes and those under 50 cm⁻¹ raised to that, which understates the entropy of what is loosely bound.", "°C": [200, 300, 400], "forward": {"rev-vdW-DF2_zero_point_change_to_the_top_eV": -0.01, "rev-vdW-DF2_prefactor_over_the_top_at_300_°C_per_s": "5.2e+12", "log10_rate_constant_per_s": {"rev-vdW-DF2": [12.3, 12.4, 12.4], "r²SCAN+rVV10": [12.1, 12.2, 12.3], "optB88-vdW": [12.5, 12.5, 12.6], "RPBE": [12.6, 12.7, 12.7], "range": [0.5, 0.5, 0.4], "range_without_RPBE": [0.4, 0.3, 0.3]}}, "backward": {"rev-vdW-DF2_zero_point_change_to_the_top_eV": -0.01, "rev-vdW-DF2_prefactor_over_the_top_at_300_°C_per_s": "8.5e+11", "log10_rate_constant_per_s": {"rev-vdW-DF2": [8.3, 9.0, 9.4], "r²SCAN+rVV10": [7.7, 8.4, 9.0], "optB88-vdW": [8.2, 8.9, 9.3], "RPBE": [5.6, 6.7, 7.5], "range": [2.7, 2.3, 1.9], "range_without_RPBE": [0.6, 0.6, 0.4]}}}, "in_rev-vdW-DF2": {"apart": {"AlCl4*": "Al to 4 Al and 1 Cu; Cl to 1 Al (×4)", "AlCl3*": "Al to 2 Al and 1 Cu; Cl to 1 Al (×2)", "Cl*": "Cl to 1 Al"}, "along_the_path": {"before": {"eV_against_the_top_on_the_structures_mesh": -0.04, "parting_Al1–Cl5_Å": 2.4, "bonded": "Al to 4 Al and 1 Cu; Cl to 1 Al (×4)"}, "top": {"eV_against_the_top_on_the_structures_mesh": 0.0, "parting_Al1–Cl5_Å": 3.0, "bonded": "Al to 3 Al and 1 Cu; Cl to 1 Al (×4)"}, "after": {"eV_against_the_top_on_the_structures_mesh": -0.2, "parting_Al1–Cl5_Å": 3.58, "bonded": "Al to 2 Al and 1 Cu; Cl to 1 Al (×3)"}}, "at_the_top": {"bonds_to_the_slab_Å": {"Al1–Cu(s)": [2.3], "Al1–Al(s)": [2.99, 3.04, 3.12], "Cl2–Al(s)": [2.38], "Cl3–Al(s)": [2.63], "Cl4–Al(s)": [2.56], "Cl5–Al(s)": [2.21]}, "own_bonds_Å": {"Al1–Cl2": 2.35, "Al1–Cl3": 2.26, "Al1–Cl4": 2.28}, "bader_charge_e": -1.24, "bader_charges_e": {"Al1": 2.11, "Cl2": -0.86, "Cl3": -0.83, "Cl4": -0.83, "Cl5": -0.83}, "work_function_eV": {"clean": 4.09, "with_it": 4.64}, "d_band_centre_of_the_bonded_atoms_when_clean_eV": -3.45, "largest_move_of_a_slab_atom_Å": 0.28, "wavenumbers_cm-1": "41i 48 61 70 87 98 126 145 150 174 223 269 290 356 405", "structure_Å": "Al1 0.00 0.00 2.01; Cl2 -2.24 -0.65 2.37; Cl3 0.82 -2.00 2.68; Cl4 -0.33 2.15 2.69; Cl5 2.84 0.90 2.34; Al(s) -2.25 -0.16 0.04; Al(s) 1.21 -2.13 0.08; Cu(s) 0.23 0.09 -0.28; Al(s) -0.78 2.30 0.17; Al(s) 2.68 0.33 0.21"}}, "run_times": ["a search for a fragment's poses with the learned potential PET-MAD (120 atoms): 1,224 s on 16 vCPUs (Intel Xeon).", "a search for a step's saddles with the learned potential PET-MAD (120 atoms): 1,296 s on 16 vCPUs (Intel Xeon).", "rev-vdW-DF2 search for a saddle and its ends in our DFT code, with the learned potential PET-MAD choosing the steps, 2 runs (120 atoms): 505 to 532 s each on 16 vCPUs (AMD EPYC, Intel Xeon).", "rev-vdW-DF2 relaxation of a slab in our DFT code (115 atoms): 109 s on 16 vCPUs (Intel Xeon).", "rev-vdW-DF2 single point on a slab in our DFT code, with a search for lower electronic states, 3 runs (115 to 120 atoms): 61 to 696 s each on 16 vCPUs (Intel Xeon).", "r²SCAN+rVV10 single point on a slab in our DFT code, with a search for lower electronic states, 2 runs (115 to 120 atoms): 171 to 207 s each on 16 vCPUs (AMD EPYC).", "optB88-vdW single point on a slab in our DFT code, with a search for lower electronic states, 2 runs (115 to 120 atoms): 61 to 266 s each on 16 vCPUs (AMD EPYC, Intel Xeon).", "RPBE single point on a slab in our DFT code, with a search for lower electronic states, 2 runs (115 to 120 atoms): 43 to 111 s each on 16 vCPUs (AMD EPYC, Intel Xeon).", "searches for saddles and their ends with a learned potential, and not DFT (120 atoms): 25 s on one shared H100.", "rev-vdW-DF2 force constants of an adsorbate by finite differences in our DFT code (120 atoms): 579 s on 16 vCPUs (AMD EPYC)."]}